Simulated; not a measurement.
{"formula": "Sc2CuSi3", "space_group": "Fmmm", "property": "optical response and colour of a metal", "method": {"name": "r²SCAN", "program": "dft", "known_error": "In our tests on 21 metals, its reflectance near 633 nm missed the measured one by 4 percentage points in the median, but by 19 to 28 in copper, TiN and AuAl₂, and in an earlier test by 38 in VN."}, "notes": ["The spectrum is that of independent particles, without local fields or spin–orbit coupling. The free electrons' damping isn't calculated, but taken as 0.1 eV. The transitions between bands are smeared by 0.1 eV, and their lifetimes, which would smooth peaks and dips, are left out.", "A reflectance is a flat surface's at normal incidence, and the colour is that of its mirror reflection in daylight. They and ε are means over polarisations. The film is free-standing and has that mean ε, and the sunlight is AM1.5G. The sphere is far smaller than the wavelength, and a value for a range is a mean over photon energy.", "The lowest plasmon is taken as the first energy at which ε₁ rises through zero with an ε₂ under 2, or under 5 if that zero is sharp. The strongest peak of energy loss can lie far higher. Over 8 eV ε₁ often grazes zero, so the plasmon can be many eV wide, and another zero could have counted. Its energy hasn't been tested against measurement."], "structure": {"cell": {"a": 7.473, "b": 7.806, "c": 13.52}, "sites": [["Sc", "8f", 0.25, 0.25, 0.25], ["Sc", "8g", 0.243, 0, 0], ["Cu", "8i", 0, 0, 0.3331], ["Si", "8i", 0, 0, 0.169], ["Si", "16m", 0, 0.244, 0.4153]], "relaxed_in": "r²SCAN", "starting_structure": "a calculated one from the Alexandria database"}, "values": {"unscreened_plasma_energy_of_free_electrons_eV": 3.18, "least_unscreened_plasma_energy_over_polarisations_eV": 2.91, "polarisation_of_plasmon_and_onset": "along b", "lowest_plasmon_eV": 16.37, "interband_onset_eV": null, "reflectance_percent": {"450 nm": 48, "550 nm": 54, "633 nm": 56, "650 nm": 55}, "permittivity_at_633_nm": {"ε1": 5.3, "ε2": 27}, "interband_ε2": {"0.5 eV": 43, "0.75 eV": 19, "1 eV": 20, "1.25 eV": 23, "1.5 eV": 22, "2 eV": 27, "3 eV": 14, "5 eV": 9.0}, "colour_CIELAB": {"L*": 79, "a*": 1, "b*": 6, "C*": 6}, "sunlight_absorbed_by_an_opaque_piece_percent": 47, "daylight_through_a_10_nm_film_percent": 21, "width_of_hyperbolic_range_eV": 0.0, "absorption_of_a_small_sphere_in_water_um2_per_um3": {"400 to 700 nm": 14, "700 to 1350 nm": 4.7}, "mean_interband_ε2_from_800_to_2500_nm": 22}, "ground_state": {"method": "r²SCAN", "program": "dft", "energy_above_hull_meV_per_atom": 17, "magnetic_order": "none"}, "notes_on_the_results": {"notes": ["The free electrons' plasma energy is 3.18 eV (2.9 along a, 3.5 along b and 3.1 along c). The plasmon is given for light polarised along b, where the crystal conducts best. That polarisation's ε₁ first rises through zero at 0.86 eV, but with an ε₂ of 22 that is too damped to count as a plasmon. The lowest zero that is sharp, or has little loss, is the plasmon at 16.37 eV.", "Up to 8 eV, the mean ε₂ of the transitions between bands has local peaks of 27 at 2.0 eV and 16 at 3.9 eV. For light polarised along b, the ε₂ of the transitions between bands is already over 1 at 0.3 eV, the lowest energy that is looked at, so no onset is given. A clear window, in which it stays under 1 just above the plasmon, is looked for only where the plasmon lies under 5 eV.", "At 633 nm, depending on the polarisation, it reflects 52% along a, 58% along b and 57% along c, a contrast of 5 points by the unrounded values.", "The absorption of a small sphere of it in water has no strong, clear peak between 0.5 and 5 eV, but rises to 55 μm² per μm³ by 5 eV. The sphere's plasmon needs ε₁ near −3.5 and a small ε₂.", "From 4.77 eV to 6.14 eV, ε₁ is negative for one polarisation and positive for another, and that is the widest of several such stretches. But to count as hyperbolic it has to be larger in size than ε₂ in both, and no such range is 0.05 eV wide. Within that stretch it comes nearest at 5.84 eV, where ε is 2.1 + 8.1i along a, −3.0 + 11i along b and −5.4 + 10i along c."]}, "run_times": {"this_property": ["r²SCAN single point with independent-particle optics (12 atoms, 288 k-points, 79 empty bands): 31 min on 4 vCPUs (AMD EPYC)."]}}